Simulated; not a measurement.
{"film": "hydrogenated amorphous silicon carbonitride (SiCN:H) with 39% H", "guest": "Al", "charge": "+1", "method": "Plane-wave PAW DFT in our DFT code, at Γ, in fixed periodic cells with one added atom of the guest. Many starts were proposed by a learned potential, and r²SCAN found every structure here, with a cutoff of 330 eV, coarse grids and a held total spin. Energies are single points at those structures, with a free spin and the program's search for lower electronic states, in r²SCAN, r²SCAN+rVV10 and PBEsol at 570 eV, and in HSE06 and DD-PBE0 at 510 eV. (The cutoffs are smooth, and the program's warnings quote their upper ends, 10% higher.) Another method may prefer another site, spin or path than r²SCAN's. DD-PBE0 is PBE0 with 1/ε∞ of exact exchange, here 0.3. A full shell with a wide gap was tested for a magnetic state only in r²SCAN. There is no spin–orbit coupling, and no thermal or zero-point term. A cell's highest filled and lowest empty Kohn–Sham levels are given where they lie at the guest, shifted for its images, which can put them outside the gap.", "cells": "The film is modelled by 5 periodic cells, with no surface, which were chosen from 12 for a low energy and a wide gap. Each was built from chosen groups, with no dangling bond, by Wooten, Winer and Weaire's bond switching on our own rough springs, at a chosen 1.9 g/cm³, so its chemistry is assumed, and a deposited film has more defects. The learned potential PET-MAD-S 1.6 then relaxed each, with or without a brief anneal, and kept whichever of 50 or more local disturbances lowered it, and r²SCAN+rVV10 relaxed it to zero stress. This record uses 4 of them.", "check_against_measurements": "This film and charge haven't been checked. In the method's main check, which it missed, singly charged ions' barriers in SiO₂ and As₂Se₃ were about a quarter too low. Six looser comparisons were from 56% too low to 31% too high, and four disputed or doubtful measurements were missed by factors of 2 to 9.", "known_errors": "Cells' barriers scatter by a median 21% of their mean. A missed chain leaves a barrier too high, and a missed site too low. Searched twice as hard from another seed, 11 barriers under 2.8 eV moved by a mean of 7% (37% at worst). Higher ones are usually too high: 11 moved by a mean of 12% (39% at worst), mostly downwards. The RPA, at r²SCAN's structures, differed from 113 full shells' barriers by a mean of 4%, and VASP's r²SCAN from 14 barriers by 1%. In cells four times as large, 9 barriers at charge +1 moved by a mean of 1.4%, and 3 other saddles weren't found again. Real films have rarer and deeper traps, and other defects, than a few small cells do.", "film_alone": {"atoms_in_a_cell": {"Si": 36, "N": 22, "C": 28, "H": 54}, "density_g_per_cm3": 1.89, "r²SCAN_permittivity_at_Γ_as_a_median_of_three_cells": {"static": 4.92, "optical": 3.31}, "gap_at_Γ_eV": {"r²SCAN": 4.04, "r²SCAN+rVV10": 3.95, "PBEsol": 3.52, "HSE06": 4.76, "DD-PBE0": 5.89}}, "definitions": "A cell's barrier is the highest top on the lowest chain of hops found that takes the guest from its lowest site to a site at least 10 Å away, and counts from the lowest site. The search, in r²SCAN, pulled the guest from the low sites in many directions, ran elastic bands between some of them, converged the saddles that mattered, and relaxed to both sides of each. The other methods were run only at the first site and r²SCAN's one or two highest tops, so they can miss their own highest. It's that atom's own barrier, with no field and no other defect. The charge is the whole cell's, and the barrier has no correction for its images. The film's strain energy is that of its atoms as they stand, with the guest taken away, over the untouched film. Its lasting change compares the last site with the first, each emptied and relaxed. Two of the film's atoms count as bonded up to 0.33 Å over their covalent radii's sum, unless both are Si, Ge, B or P and they share two or more N, O or C neighbours. A bond is listed as broken or made only if their distance also changes by over 0.5 Å, and a metal's contacts with metals, Si or Ge aren't listed.", "this_charge's_mean_energy_over_the_stablest_at_mid-gap_eV": {"r²SCAN": 0.0, "HSE06": 0.0}, "mean_barrier_eV": {"r²SCAN": 3.42, "r²SCAN+rVV10": 3.39, "PBEsol": 3.08, "HSE06": 3.41, "DD-PBE0": 3.5}, "methods_spread_percent_of_r²SCAN's": 12, "methods_agree_on_the_cells'_order": false, "rates": {"about": "log₁₀ of the rate a second of such a move, from each method's mean barrier, with an assumed prefactor of 10¹³ a second, no field, and the film and the charge unchanged. An error of 0.2 eV is 1.5 powers of ten at 400 °C.", "100 °C": {"r²SCAN": -33.2, "r²SCAN+rVV10": -32.8, "PBEsol": -28.6, "HSE06": -33.1, "DD-PBE0": -34.3, "r²SCAN's_slowest_and_fastest_cells": [-48.9, -27.4]}, "400 °C": {"r²SCAN": -12.6, "r²SCAN+rVV10": -12.4, "PBEsol": -10.1, "HSE06": -12.5, "DD-PBE0": -13.2, "r²SCAN's_slowest_and_fastest_cells": [-21.3, -9.4]}}, "by_cell": {"cell 1": {"search": "8 paths that a learned potential proposed, 374 pulls (22 of them drawing together atoms of the film that had lost a bond) and 18 bands met 161 sites and 50 converged saddles, in 19,525 force calls, of which the last 7,198 gained little or nothing.", "barrier_eV": {"r²SCAN": 3.07, "r²SCAN+rVV10": 3.04, "PBEsol": 2.78, "HSE06": 2.93, "DD-PBE0": 3.01, "RPA on r²SCAN's orbitals, at Γ only, with a screening cutoff of 400 eV": 3.17}, "r²SCAN": {"lowest_site": {"film's_bonds_changed": {"broken": {"N–H": 1}}, "neighbours_Å": "H 1.55, N 1.84, N 1.99, N 2.01", "guest's_Bader_charge_e": 2.43, "cell's_moment_μB": 0, "film's_strain_energy_eV": 6.0, "atoms_within_3.6_Å_of_the_guest_xyz": "H -0.72 1.25 0.59; N 1.54 -0.86 0.50; N 0.78 0.03 -1.83; N -1.35 -1.49 0.02; H -1.91 -1.35 0.87; Si 1.73 -1.46 -1.10; H -1.94 0.26 2.26; H -1.84 1.20 -2.16; Si -0.47 -3.10 0.27; Si 1.83 -1.96 1.79; Si -0.37 -0.39 -3.19; H -1.60 2.80 -0.30; Si -2.48 -1.63 -1.40; Si 1.81 1.49 -2.51; C 0.79 -3.12 -1.18; H 0.51 2.93 1.73; N -1.31 -1.77 -2.67; H -3.25 -0.38 -1.47"}, "highest_top": {"distance_from_the_lowest_site_Å": 11.2, "film's_bonds_changed_since_then": {"made": {"N–H": 1}}, "neighbours_Å": "H 2.04, Si 2.91", "guest's_Bader_charge_e": 0.86, "cell's_moment_μB": 0, "lowest_empty_level": {"over_the_film's_valence_edge_eV": 2.0, "share_on_the_guest": 0.5}, "film's_strain_energy_eV": 0.42, "atoms_within_3.6_Å_of_the_guest_xyz": "H 1.51 1.08 0.85; H 1.78 -0.79 1.47; H -1.55 -2.04 -0.29; C 1.37 -1.79 1.60; H -2.15 -1.16 1.52; Si 0.85 -2.78 0.08; H 1.89 0.59 -2.15; N 1.79 -2.13 -1.26; H 0.66 -1.75 2.42; C -0.96 -2.96 -0.18; Si 2.86 1.25 0.07; C 2.26 1.49 -1.65; H 1.49 2.27 -1.68; H -0.48 0.66 -3.39"}, "hops": [{"top_eV": 2.54, "neighbours_at_the_top_Å": "H 1.75, N 1.84, N 2.04", "next_site_eV": 2.0, "neighbours_there_Å": "N 1.85", "guest_moves_Å": 2.8, "film's_largest_move_Å": 2.1, "lesser_sites_passed": 1}, {"top_eV": 2.78, "neighbours_at_the_top_Å": "N 1.93", "next_site_eV": 2.36, "neighbours_there_Å": "N 1.99", "guest_moves_Å": 0.2, "film's_largest_move_Å": 1.4}, {"top_eV": 3.03, "neighbours_at_the_top_Å": "H 1.87", "next_site_eV": 2.62, "neighbours_there_Å": "H 2.05, N 2.16", "guest_moves_Å": 5.0, "film's_largest_move_Å": 1.5, "lesser_sites_passed": 1}, {"top_eV": 3.04, "neighbours_at_the_top_Å": "H 1.93, H 1.96", "next_site_eV": 2.4, "neighbours_there_Å": "N 2.11, N 2.12", "guest_moves_Å": 2.6, "film's_largest_move_Å": 1.9, "lesser_sites_passed": 1}, {"top_eV": 2.89, "neighbours_at_the_top_Å": "N 2.34, N 2.52, Si 2.67", "next_site_eV": 2.61, "neighbours_there_Å": "H 2.11, N 2.18", "guest_moves_Å": 2.4, "film's_largest_move_Å": 1.4}, {"top_eV": 3.07, "neighbours_at_the_top_Å": "H 2.04, Si 2.91", "next_site_eV": 2.27, "neighbours_there_Å": "N 2.08, N 2.35", "guest_moves_Å": 5.1, "film's_largest_move_Å": 2.1, "lesser_sites_passed": 1}], "film's_bonds_changed_at_the_end": {"made": {"N–H": 1}}, "lasting_change_in_the_film_eV": 0.0}}, "cell 2": {"search": "4 paths that a learned potential proposed, 612 pulls (92 of them drawing together atoms of the film that had lost a bond) and 21 bands met 217 sites and 68 converged saddles, in 32,753 force calls, of which the last 14,410 gained little or nothing.", "barrier_eV": {"r²SCAN": 4.58, "r²SCAN+rVV10": 4.52, "PBEsol": 4.12, "HSE06": 4.59, "DD-PBE0": 4.71}, "r²SCAN": {"lowest_site": {"film's_bonds_changed": {"broken": {"Si–N": 1, "N–H": 1, "C–H": 1}, "made": {"Si–H": 1, "N–H": 1}}, "neighbours_Å": "N 1.84, N 1.90, N 1.93, C 1.97", "guest's_Bader_charge_e": 2.48, "cell's_moment_μB": 0, "film's_strain_energy_eV": 5.73, "atoms_within_3.6_Å_of_the_guest_xyz": "N 0.69 1.66 0.39; N 0.68 -0.01 -1.77; N -1.88 0.37 -0.17; C -0.07 -1.61 1.13; H -2.40 -0.50 -0.01; H 0.27 -0.71 -2.40; H -1.06 -2.08 1.00; H 0.66 -2.40 0.96; N 2.70 -0.63 0.28; Si 2.37 -0.57 -1.39; Si 0.83 1.79 2.06; H -1.13 -2.20 -1.45; Si -2.12 1.28 1.47; C -0.71 0.83 2.71; Si 0.40 1.65 -2.44; H 2.51 -1.54 0.69; Si -0.10 -0.96 2.87; N -1.10 2.26 -1.87; Si -2.50 1.29 -1.64; Si 1.44 3.03 -0.31; H -1.34 3.21 0.37; H 2.36 -1.96 -1.88"}, "highest_top": {"distance_from_the_lowest_site_Å": 4.5, "film's_bonds_changed_since_then": {"broken": {"Si–H": 1}, "made": {"Si–N": 1, "C–H": 1}}, "neighbours_Å": "none (the nearest is H at 2.43)", "guest's_Bader_charge_e": 0.84, "cell's_moment_μB": 0, "lowest_empty_level": {"over_the_film's_valence_edge_eV": 1.13, "share_on_the_guest": 0.54}, "film's_strain_energy_eV": 0.13, "atoms_within_3.6_Å_of_the_guest_xyz": "H -1.27 -0.84 1.90; H -1.84 0.94 -1.62; H 0.39 -2.67 0.40; H -0.11 1.28 2.43; H -1.46 2.32 -0.52; H 2.45 -0.84 1.24; H 1.24 -0.65 2.54; H -0.49 2.05 -2.01; C -1.48 1.98 -1.55; H -1.97 -2.16 -0.30; H 0.12 2.71 1.37; C -0.45 2.30 2.21; H -1.50 2.27 1.93; H -3.12 -1.10 0.53; C 2.24 -1.03 2.30; C -1.57 -1.24 2.88"}, "hops": [{"top_eV": 3.48, "top_is": "the highest point of a pull or a band, as no saddle converged", "neighbours_at_the_top_Å": "H 1.78, H 1.95, N 1.97, N 1.97, C 2.00", "next_site_eV": 1.23, "neighbours_there_Å": "H 1.59, C 1.93, N 1.96, N 1.99", "guest_moves_Å": 3.1, "film's_largest_move_Å": 1.9, "lesser_sites_passed": 4}, {"top_eV": 4.55, "neighbours_at_the_top_Å": "H 1.60, N 1.96, N 1.99", "next_site_eV": 3.5, "neighbours_there_Å": "N 2.06, N 2.17", "guest_moves_Å": 0.8, "film's_largest_move_Å": 2.7}, {"top_eV": 4.58, "neighbours_at_the_top_Å": "none (the nearest is H at 2.43)", "next_site_eV": 3.7, "neighbours_there_Å": "N 2.05", "guest_moves_Å": 5.1, "film's_largest_move_Å": 1.7, "lesser_sites_passed": 1}, {"top_eV": 4.34, "neighbours_at_the_top_Å": "none (the nearest is H at 2.29)", "next_site_eV": 3.8, "neighbours_there_Å": "N 2.19, N 2.32", "guest_moves_Å": 3.4, "film's_largest_move_Å": 1.4}, {"top_eV": 4.53, "neighbours_at_the_top_Å": "H 1.99", "next_site_eV": 3.04, "neighbours_there_Å": "N 2.12, N 2.23", "guest_moves_Å": 6.4, "film's_largest_move_Å": 1.9, "lesser_sites_passed": 1}, {"top_eV": 4.45, "neighbours_at_the_top_Å": "N 1.92, N 2.48, Si 2.77", "next_site_eV": 3.07, "neighbours_there_Å": "N 2.01, N 2.02, C 2.13, Si 2.43", "guest_moves_Å": 3.1, "film's_largest_move_Å": 2.6, "lesser_sites_passed": 1}], "film's_bonds_changed_at_the_end": {"broken": {"Si–H": 1, "Si–C": 1}, "made": {"Si–N": 1, "C–H": 1}}, "lasting_change_in_the_film_eV": -3.15}}, "cell 3": {"search": "6 paths that a learned potential proposed, 343 pulls (41 of them drawing together atoms of the film that had lost a bond) and 16 bands met 142 sites and 35 converged saddles, in 14,737 force calls, of which the last 7,289 gained little or nothing.", "barrier_eV": {"r²SCAN": 3.05, "r²SCAN+rVV10": 3.01, "PBEsol": 2.57, "HSE06": 3.08, "DD-PBE0": 3.18}, "r²SCAN": {"lowest_site": {"film's_bonds_changed": {"broken": {"N–H": 1}}, "neighbours_Å": "H 1.56, N 1.79, H 1.84, N 1.93", "guest's_Bader_charge_e": 2.41, "cell's_moment_μB": 0, "film's_strain_energy_eV": 5.94, "atoms_within_3.6_Å_of_the_guest_xyz": "H 0.24 -0.99 1.18; N -0.88 1.56 -0.13; H 1.41 1.13 0.34; N 0.10 -0.78 -1.76; H 1.08 -0.85 -2.05; Si 0.55 2.47 0.18; H -2.19 -0.16 1.69; Si -0.59 -2.49 -1.64; Si -2.18 2.06 -1.13; Si -0.80 0.20 -3.12; H 0.22 0.61 3.18; H -0.40 -3.15 0.78; H 1.18 -3.13 0.01; C 0.12 -3.37 -0.15; N -2.27 -2.14 -1.42; C -2.44 0.73 -2.38; N 1.05 3.15 -1.34"}, "highest_top": {"distance_from_the_lowest_site_Å": 0.4, "film's_bonds_changed_since_then": "none", "neighbours_Å": "H 1.65, H 1.82, N 1.96, N 2.01", "guest's_Bader_charge_e": 1.64, "cell's_moment_μB": 0, "highest_filled_level": {"over_the_film's_valence_edge_eV": 0.32, "share_on_the_guest": 0.3}, "lowest_empty_level": {"over_the_film's_valence_edge_eV": 2.35, "share_on_the_guest": 0.21}, "film's_strain_energy_eV": 3.22, "atoms_within_3.6_Å_of_the_guest_xyz": "H -1.28 0.54 0.89; H 1.17 1.32 0.43; N -0.16 -0.66 -1.83; N -1.15 1.64 -0.07; H 0.77 -0.81 -2.22; Si 0.24 2.61 0.25; Si -0.89 -2.35 -1.61; H -0.63 -2.83 0.85; H -2.57 -0.01 1.78; H 0.90 -3.05 0.00; C -0.18 -3.18 -0.08; H -0.14 0.71 3.22; Si -1.13 0.32 -3.11; Si -2.49 2.16 -1.06; H 1.11 -1.76 2.82; N 0.73 3.23 -1.30; N -2.58 -2.03 -1.40"}, "hops": [{"top_eV": 3.05, "neighbours_at_the_top_Å": "H 1.65, H 1.82, N 1.96, N 2.01", "next_site_eV": 1.55, "neighbours_there_Å": "N 2.06, N 2.15", "guest_moves_Å": 0.4, "film's_largest_move_Å": 3.2}, {"top_eV": 2.76, "neighbours_at_the_top_Å": "H 1.92, H 2.05, N 2.25", "next_site_eV": 1.87, "neighbours_there_Å": "N 2.02", "guest_moves_Å": 2.3, "film's_largest_move_Å": 1.9}, {"top_eV": 2.49, "neighbours_at_the_top_Å": "none (the nearest is H at 2.50)", "next_site_eV": 1.92, "neighbours_there_Å": "N 2.20", "guest_moves_Å": 3.2, "film's_largest_move_Å": 1.7}, {"top_eV": 2.7, "neighbours_at_the_top_Å": "H 1.92", "next_site_eV": 1.6, "neighbours_there_Å": "N 2.13, N 2.14", "guest_moves_Å": 5.2, "film's_largest_move_Å": 1.7, "lesser_sites_passed": 1}, {"top_eV": 2.64, "top_is": "the highest point of a pull or a band, as no saddle converged", "neighbours_at_the_top_Å": "N 1.87, N 2.06, Si 2.60", "next_site_eV": 1.4, "neighbours_there_Å": "H 1.70, N 1.75, H 2.02, Si 2.40", "guest_moves_Å": 3.3, "film's_largest_move_Å": 1.7, "lesser_sites_passed": 1}, {"top_eV": 2.33, "neighbours_at_the_top_Å": "N 1.78, Si 2.43", "next_site_eV": 2.1, "neighbours_there_Å": "N 1.82, N 2.03, Si 2.42", "guest_moves_Å": 1.9, "film's_largest_move_Å": 1.5}], "film's_bonds_changed_at_the_end": {"broken": {"Si–N": 1}, "made": {"N–H": 1}}, "lasting_change_in_the_film_eV": 0.0}}, "cell 4": {"search": "5 paths that a learned potential proposed, 307 pulls (30 of them drawing together atoms of the film that had lost a bond) and 13 bands met 155 sites and 54 converged saddles, in 18,903 force calls, of which the last 7,599 gained little or nothing.", "barrier_eV": {"r²SCAN": 2.99, "r²SCAN+rVV10": 2.97, "PBEsol": 2.85, "HSE06": 3.03, "DD-PBE0": 3.09}, "r²SCAN": {"lowest_site": {"film's_bonds_changed": {"broken": {"N–H": 1}}, "neighbours_Å": "H 1.56, N 1.82, N 2.01, N 2.02", "guest's_Bader_charge_e": 2.42, "cell's_moment_μB": 0, "film's_strain_energy_eV": 5.85, "atoms_within_3.6_Å_of_the_guest_xyz": "H 1.36 -0.63 0.42; N -0.07 1.08 -1.47; N -1.43 1.23 0.68; N -1.63 -1.19 0.02; H 0.70 1.03 2.26; Si -1.48 1.95 -0.94; H -1.22 1.89 1.42; Si -2.35 -0.16 1.25; Si -0.08 0.21 -2.94; Si -2.48 -0.71 -1.51; C -1.23 -1.25 -2.76; Si 0.03 0.19 3.30; H 1.66 -1.16 2.65; H -0.79 -2.18 -2.41; H 2.35 -2.28 0.98; N 0.78 -1.35 3.11; C -1.81 -0.16 2.96; Si -1.83 -2.98 0.35; N -0.37 -3.30 1.16; H 2.15 -0.73 -2.74"}, "highest_top": {"distance_from_the_lowest_site_Å": 8.9, "film's_bonds_changed_since_then": {"broken": {"Si–C": 1, "Si–H": 1}, "made": {"N–H": 1}}, "neighbours_Å": "H 1.57, C 1.97, Si 2.30, C 2.51", "guest's_Bader_charge_e": 2.26, "cell's_moment_μB": 0, "lowest_empty_level": {"over_the_film's_valence_edge_eV": 0.76, "share_on_the_guest": 0.08}, "film's_strain_energy_eV": 5.97, "atoms_within_3.6_Å_of_the_guest_xyz": "H -0.69 0.23 1.38; C 1.10 1.03 -1.27; Si 0.80 -1.79 -1.20; H -1.41 1.77 -0.42; C -1.32 -1.51 -1.50; C -1.66 1.70 -1.49; Si -0.10 1.77 -2.52; Si -2.49 0.10 -1.91; Si 1.91 2.56 -0.47; Si 2.50 0.23 -2.20; H -1.33 -1.77 -2.57; H -0.09 3.30 0.89; H -3.34 -0.73 0.90; H 3.09 0.14 1.83"}, "hops": [{"top_eV": 2.03, "top_is": "the highest point of a pull or a band, as no saddle converged", "neighbours_at_the_top_Å": "H 1.54, N 1.93, N 2.02, N 2.44", "next_site_eV": 0.01, "neighbours_there_Å": "H 1.56, N 1.82, N 2.01, N 2.02", "guest_moves_Å": 0.0, "film's_largest_move_Å": 1.2}, {"top_eV": 2.92, "neighbours_at_the_top_Å": "H 1.67, N 2.04, N 2.07", "next_site_eV": 1.36, "neighbours_there_Å": "N 2.06, N 2.18", "guest_moves_Å": 1.4, "film's_largest_move_Å": 2.7, "lesser_sites_passed": 1}, {"top_eV": 2.73, "neighbours_at_the_top_Å": "H 2.07", "next_site_eV": 1.69, "neighbours_there_Å": "N 2.08, N 2.29", "guest_moves_Å": 4.3, "film's_largest_move_Å": 1.2}, {"top_eV": 2.96, "neighbours_at_the_top_Å": "none (the nearest is H at 2.71)", "next_site_eV": 1.55, "neighbours_there_Å": "N 2.01, N 2.18", "guest_moves_Å": 6.6, "film's_largest_move_Å": 1.2, "lesser_sites_passed": 4}, {"top_eV": 2.62, "neighbours_at_the_top_Å": "C 2.38", "next_site_eV": -0.02, "neighbours_there_Å": "C 2.01, N 2.10, C 2.32, Si 2.41, Si 2.65", "guest_moves_Å": 3.2, "film's_largest_move_Å": 2.1, "lesser_sites_passed": 5}, {"top_eV": 2.99, "neighbours_at_the_top_Å": "H 1.57, C 1.97, Si 2.30, C 2.51", "next_site_eV": 0.96, "neighbours_there_Å": "C 2.04, C 2.07, N 2.18, C 2.21", "guest_moves_Å": 2.7, "film's_largest_move_Å": 2.9, "lesser_sites_passed": 6}], "film's_bonds_changed_at_the_end": {"broken": {"Si–C": 4}, "made": {"Si–Si": 1, "Si–N": 1, "Si–C": 1, "N–H": 1}}, "lasting_change_in_the_film_eV": 3.95}}}, "doubts": ["Some of these results are doubtful; see the notes after them."], "notes_on_the_results": {"doubts": ["In the single step over the highest top in cell 3, one of the film's atoms moves 3.2 Å, and the guest only 0.4 Å. That may be what frees the guest, or a lower chain may avoid it.", "In cell 4 the guest leaves the film damaged, so a lower way probably exists, which may be a collective one."]}, "run_times": ["further relaxations at one charge, in r²SCAN at the searches' cutoff, in our DFT code, 4 runs (141 atoms): 702 to 1,109 s each on 8 vCPUs (AMD EPYC).", "a stretch of the search for hops, in r²SCAN at the searches' cutoff, in our DFT code, 24 runs (141 atoms): 1,614 to 8,139 s each on 8 vCPUs (AMD EPYC, Intel Xeon).", "searches for saddles and their ends with a learned potential, and not DFT, 8 runs (141 atoms): 486 to 718 s each on one shared H100.", "saddles from proposed paths, in r²SCAN at the searches' cutoff, in our DFT code, 4 runs (141 atoms): 1,665 to 3,335 s each on 8 vCPUs (AMD EPYC, Intel Xeon).", "single points in r²SCAN, with the search for lower states, in our DFT code, 14 runs (140 to 141 atoms): 28 to 1,064 s each on 8 vCPUs (AMD EPYC, AMD EPYC 9755, Intel Xeon).", "single points in r²SCAN, then r²SCAN+rVV10, then PBEsol, with the search for lower states, in our DFT code, 11 runs (141 atoms): 56 to 148 s each on 8 vCPUs (AMD EPYC).", "single points in HSE06, then DD-PBE0, with the search for lower states, in our DFT code, 9 runs (141 atoms): 12 to 26 s each on one H200.", "relaxations of the film with the guest taken out, in r²SCAN at the searches' cutoff, in our DFT code, 4 runs (140 atoms): 181 to 409 s each on 4 vCPUs (AMD EPYC, Intel Xeon).", "single point with r²SCAN, then the RPA, in our DFT code, 3 runs (141 atoms): 38 to 43 s each on one H200.", "a stretch of the search for hops, in r²SCAN at the searches' cutoff, in our DFT code (141 atoms): 1,390 s on one H100.", "bands that could complete a lower chain, in r²SCAN at the searches' cutoff, in our DFT code, 2 runs (141 atoms): 37 to 46 s each on one H100.", "single points in HSE06, then DD-PBE0, with the search for lower states, in our DFT code, 2 runs (141 atoms): 14 to 31 s each on one H100."]}